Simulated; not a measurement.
{"formula": "CdZnSi2P4", "space_group": "I-4", "property": "phonon spectrum", "method": {"name": "harmonic phonons by finite displacements in r²SCAN", "program": "The DFT code for the forces and phonopy 4.13 for the interpolation, with our own scripts for the force constants and sums", "known_error": "In our tests of r²SCAN on insulators without moments, the highest optical frequency at Γ, without any longitudinal shift, was typically 1.3% from the measured one (91 crystals) and the entropy at 298 K 1.2% (62), with nine in ten within about 6 and 4%, but one soft polar mode was 30% too low."}, "notes": ["The force constants are from frozen waves at 4 distinct wavevectors, on a superlattice that is at least 11 Å across.", "The LO–TO splitting is from Born charges and ε∞ found by perturbation theory with r²SCAN.", "The optical frequencies at Γ are without the shift of the longitudinal modes.", "The sums over the modes are given whether or not the crystal survives to each temperature, and leave out anharmonicity and thermal expansion.", "An instability between the calculated wavevectors could be missed, as could a weak one to a uniform strain.", "The Debye temperature is that of a Debye spectrum with the same mean frequency, and can lie far from the usual one, which rests on the sound waves.", "The dispersion's lines are in the reciprocal axes of the conventional cell, and run from Γ up to the wave that doubles the primitive cell. A point with * is interpolated, which is least sure for the lowest branches, and can make a real mode imaginary. At ζ = 0 the longitudinal modes have their shift for that direction.", "Wavevectors q are in the reciprocal axes of the conventional cell.", "The remaining notes are on the crystal's structure and ground state.", "The gap in r²SCAN is typically 20 to 30% too narrow, by our tests."], "structure": {"cell": {"a": 5.527, "c": 10.512}, "sites": [["Cd", "2a", 0, 0, 0], ["Zn", "2c", 0, 0.5, 0.25], ["Si", "2b", 0, 0, 0.5], ["Si", "2d", 0, 0.5, 0.75], ["P", "8g", 0.2183, 0.2385, 0.6304]], "relaxed_in": "r²SCAN", "starting_structure": "a calculated one from the Open Quantum Materials Database"}, "values": {"has_imaginary_modes": false, "highest_frequency_cm-1": 508, "optical_frequencies_at_gamma_cm-1": [86, 86, 105, 136, 172, 172, 254, 254, 302, 302, 312, 320, 324, 329, 383, 444, 449, 449, 480, 480, 487], "highest_longitudinal_frequency_at_gamma_cm-1": 508, "frequencies_at_zone_boundary_cm-1": {"q = (1/2, 1/2, 0)": [67, 70, 72, 89, 100, 100, 160, 164, 216, 217, 270, 272, 300, 304, 313, 317, 365, 375, 451, 466, 466, 475, 482, 492], "q = (0, 0, 1)": [69, 69, 80, 95, 95, 109, 157, 157, 217, 219, 260, 260, 297, 297, 313, 318, 360, 370, 468, 468, 471, 483, 483, 500], "q = (1/2, 0, 1/2)": [71, 81, 85, 104, 114, 126, 157, 170, 198, 219, 251, 267, 283, 309, 323, 326, 345, 371, 434, 463, 469, 482, 490, 492]}, "dispersion_cm-1": {"(ζ, 0, 0)": {"ζ = 0": [0, 0, 0, 86, 86, 105, 136, 172, 176, 254, 257, 302, 307, 312, 320, 324, 329, 383, 444, 449, 451, 480, 487, 504], "ζ = 1/4*": [52, 56, 78, 91, 95, 110, 138, 171, 173, 243, 253, 291, 294, 319, 323, 324, 333, 375, 438, 454, 458, 478, 489, 502], "ζ = 1/2*": [69, 82, 84, 103, 119, 131, 151, 169, 185, 229, 251, 270, 282, 309, 320, 326, 346, 371, 436, 461, 468, 480, 488, 496], "ζ = 3/4*": [72, 77, 82, 103, 108, 112, 159, 163, 218, 220, 253, 258, 289, 297, 316, 321, 357, 369, 454, 470, 474, 480, 486, 493], "ζ = 1": [69, 69, 80, 95, 95, 109, 157, 157, 217, 219, 260, 260, 297, 297, 313, 318, 360, 370, 468, 468, 471, 483, 483, 500]}, "(ζ, ζ, 0)": {"ζ = 0": [0, 0, 0, 86, 86, 105, 136, 172, 176, 254, 257, 302, 307, 312, 320, 324, 329, 383, 444, 449, 451, 480, 487, 504], "ζ = 1/8*": [35, 41, 62, 86, 92, 107, 136, 171, 174, 247, 256, 295, 301, 315, 325, 325, 331, 379, 442, 452, 454, 480, 486, 503], "ζ = 1/4*": [61, 70, 80, 87, 108, 121, 140, 163, 176, 236, 257, 284, 295, 310, 326, 327, 340, 376, 440, 456, 460, 480, 487, 498], "ζ = 3/8*": [69, 73, 78, 89, 104, 111, 150, 171, 189, 230, 264, 277, 297, 303, 319, 323, 355, 377, 445, 461, 464, 480, 486, 490], "ζ = 1/2": [67, 70, 72, 89, 100, 100, 160, 164, 216, 217, 270, 272, 300, 304, 313, 317, 365, 375, 451, 466, 466, 475, 482, 492]}, "(0, 0, ζ)": {"ζ = 0": [0, 0, 0, 86, 86, 105, 137, 172, 172, 254, 254, 302, 302, 312, 323, 329, 335, 383, 447, 449, 449, 480, 480, 508], "ζ = 1/4*": [27, 27, 45, 87, 87, 105, 137, 169, 169, 256, 256, 302, 302, 310, 316, 327, 338, 382, 450, 452, 452, 480, 480, 507], "ζ = 1/2*": [50, 50, 75, 89, 89, 107, 147, 164, 164, 258, 258, 289, 300, 300, 312, 323, 345, 380, 458, 458, 459, 481, 481, 505], "ζ = 3/4*": [65, 65, 80, 92, 92, 109, 159, 159, 178, 256, 260, 260, 298, 298, 312, 320, 354, 375, 465, 465, 467, 482, 482, 502], "ζ = 1": [69, 69, 80, 95, 95, 109, 157, 157, 217, 219, 260, 260, 297, 297, 313, 318, 360, 370, 468, 468, 471, 483, 483, 500]}}, "density_of_states": {"bin_width_cm-1": 40, "percent_of_modes": [0, 9, 15, 5, 7, 5, 8, 12, 9, 4, 1, 13, 11]}, "mean_frequency_cm-1": 275, "mean_frequency_by_element_cm-1": {"Cd": 109, "Zn": 143, "Si": 353, "P": 311}, "debye_temperature_of_the_mean_frequency_K": 528, "widest_gap_cm-1": 51, "branch_groups": [{"branches": 18, "range_cm-1": [0, 383], "kinetic_energy_percent": {"P": 52, "Cd": 17, "Zn": 17, "Si": 15}}, {"branches": 6, "range_cm-1": [434, 508], "kinetic_energy_percent": {"Si": 56, "P": 44}}], "zero_point_energy_meV_per_atom": 51.2, "vibrational_free_energy_meV_per_atom": {"50 K": 51, "100 K": 48, "200 K": 36, "298 K": 15, "600 K": -90, "1000 K": -285}, "vibrational_entropy_J_per_K_mol_atoms": {"50 K": 2.2, "100 K": 7.1, "200 K": 16.8, "298 K": 24.6, "600 K": 40.5, "1000 K": 52.9}, "isochoric_heat_capacity_J_per_K_mol_atoms": {"50 K": 4.5, "100 K": 10.1, "200 K": 17.7, "298 K": 21.0, "600 K": 23.8, "1000 K": 24.5}, "isochoric_specific_heat_at_298_K_J_per_g_K": 0.47, "mean_on_site_force_constant_N_per_m": {"Cd": 113, "Zn": 101, "Si": 239, "P": 201}, "rms_displacement_along_one_axis_at_298_K_Å": {"Cd": 0.101, "Zn": 0.098, "Si": 0.078, "P": 0.081}, "rms_displacement_along_one_axis_at_0_K_Å": {"Cd": 0.042, "Zn": 0.047, "Si": 0.048, "P": 0.047}, "rms_displacement_by_axis_at_298_K_Å": {"Cd": {"c": 0.105, "perpendicular to c": 0.098}, "Zn": {"c": 0.1, "perpendicular to c": 0.097}, "Si": {"c": 0.077, "perpendicular to c": 0.079}, "P": {"c": 0.083, "perpendicular to c": 0.081}}}, "ground_state": {"method": "r²SCAN", "program": "dft", "energy_above_hull_meV_per_atom": 14, "magnetic_order": "none"}, "notes_on_the_results": {"notes": ["The zone's boundary is listed only where a wave doubles the cell. The softest mode there has 73% of its kinetic energy on Cd and 17% on P, and moves the atoms mostly perpendicular to c. Cd moves furthest."]}, "run_times": {"this_property": ["r²SCAN single point, 15 runs (8 atoms, 128 k-points): 11 to 32 s each on 4 vCPUs (AMD EPYC), summing to 4.5 min.", "r²SCAN single point, 44 runs (16 atoms, 64 k-points): 8 to 17 s each on 16 vCPUs, summing to 7.9 min.", "r²SCAN DFPT permittivity and Born charges with their ground state (8 atoms, 5×5×5 k-mesh, further k-points of its own for the field's response): 16 s on 16 vCPUs (AMD EPYC).", "phonopy, phonon spectrum and thermal properties from given force constants (8 atoms): 3 s on 4 vCPUs (AMD EPYC).", "phonopy, phonon density of states from given force constants (8 atoms): 2 s on 4 vCPUs (AMD EPYC).", "phonopy, phonon dispersion from given force constants (8 atoms): 1 s on 4 vCPUs (AMD EPYC).", "Together these used 2.5 vCPU-hours."]}}